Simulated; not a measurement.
{"formula": "YCoF6", "space_group": "C2", "property": "magnetic ground state among collinear orders", "method": {"name": "r²SCAN+U (U = 2.3 eV on Co)", "program": "dft", "known_error": "On oxides and halides with a U in our tests, it told rightly whether a magnet has a net moment or is an antiferromagnet in 158 of 184, missed measured ordered moments by 0.3 μB on average, and gave an order to 10 of 11 that really have none. Its competing phases and elements may have used any of our builds. Put on one zero, their energies agreed within 0.13 meV per atom in nine of ten, but about one magnetic run in fifty ended in another state."}, "notes": ["The moments are spins alone, and a site's is that within a sphere whose radius is about 0.4 of its atom's shortest bond.", "A label such as F1 counts that element's sites, in the structure's order.", "In our tests on five chlorides and bromides, the gap in r²SCAN with a U was up to 1.5 eV too narrow. We have tested no fluoride, whose gap may be several eV too narrow.", "With a U, an order of the d orbitals can distort a crystal far more than it really does."], "caution": "Some of these results are doubtful; see the notes after them.", "structure": {"cell": {"a": 5.166, "b": 8.736, "c": 4.914, "beta": 90.02}, "sites": [["Y", "2a", 0, 0, 0], ["Co", "2b", 0, 0.3366, 0.5], ["F", "4c", 0.1414, 0.182, 0.7312], ["F", "4c", 0.1612, 0.4813, 0.7326], ["F", "4c", 0.199, 0.84, 0.7352]], "relaxed_in": "r²SCAN+U (U = 2.3 eV on Co)", "starting_structure": "a calculated one from the Alexandria database"}, "values": {"magnetic_order": "antiferromagnetic", "kind_of_order_is_decided_in_this_method": true, "net_moment_μB_per_formula_unit": 0.0, "site_moments_μB": {"Co": [3.17, -3.17], "F1": [0.1, -0.1], "F3": [0.08, -0.08], "F2": [0.11, -0.11]}, "list_of_orders": [{"order": "the ground state's order (spins opposed in all of the Co–Co pairs at 4.91 Å and none at 5.07 Å)", "energy_meV_per_magnetic_atom": -1.3}, {"order": "spins opposed in half of the Co–Co pairs at 4.91 Å and half at 5.07 Å", "energy_meV_per_magnetic_atom": -1.1}, {"order": "spins opposed in none of the Co–Co pairs at 4.91 Å and half at 5.07 Å", "energy_meV_per_magnetic_atom": -0.8}, {"order": "spins opposed in all of the Co–Co pairs at 4.91 Å and half at 5.07 Å", "energy_meV_per_magnetic_atom": -0.7}, {"order": "parallel spins", "energy_meV_per_magnetic_atom": 0}]}, "ground_state": {"method": "r²SCAN+U", "program": "dft", "energy_above_hull_meV_per_atom": 68}, "notes_on_the_results": {"notes": ["By their coarse meshes of k-points, the list's energies can be several meV off.", "The crystal's relaxation began in space group P312 with 8 atoms in the primitive cell, and didn't keep that symmetry.", "Spins are opposed in all of the Co–Co pairs at 4.91 Å and in none at 5.06 Å. The spins form alternating (001) layers, 4.9 Å apart.", "This is the lowest state found from eight collinear starts. The list's distances and energies, per Co, are from rougher runs with fewer k-points, on the structure relaxed from parallel spins. With the full k-points, and relaxed only where that promised a gain, this state lies 1.3 meV per Co below parallel spins. Relaxing this order promised next to no gain, so its structure is the one to which the parallel start relaxed. The list leaves out further states, from −0.6 up.", "The electrons with a U may settle in several states, and this is the lowest that a search found in this cell. The orbitals with a U have less symmetry than the starting structure, and the atoms were free to follow. A run that starts from free atoms' orbitals, with high parallel spins, ends instead in another insulating state. That lies 6 meV per atom above the lowest state that a search of the orbitals finds, with both on a starting guess that a learned potential had relaxed and DFT hadn't."]}}